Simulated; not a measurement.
{"property": "hyperfine couplings of a paramagnetic defect, as ESR and ENDOR would see them", "host": "silicon", "formula": "Si", "defect": "Se on a site of Si next to Zn on a site of Si", "symbol": "Se_Si–Zn_Si", "charge": 1, "spin_S": "1/2", "method": "Every coupling is calculated by DFT, and not measured, in the plane-wave PAW program VASP 6.6.1 (a patched build), with the tensors as in Szász, Hornos, Marsman and Gali (Phys. Rev. B 88, 075202). Each is under its method's name: the screened hybrid HSE06; DD-PBE0, an unscreened hybrid with a share of 1/ε∞ = 0.089 of exact exchange (with ε∞ from HSE06 in our DFT code); the meta-GGA r²SCAN; or the GGA PBEsol. With less exact exchange a trapped carrier tends to spread further. The cell has 216 sites, on r²SCAN's lattice from our DFT code, with the Γ point alone, a cutoff of 400 eV and the PAW files Se_GW, Si_GW and Zn_GW. The starting structure and the spin came from an earlier search over sites, shapes and spins, in r²SCAN and HSE06 in our DFT code. That state was first relaxed more tightly in HSE06 in that program. HSE06 relaxed it at that spin, aiming at forces under 0.05 eV/Å. Each method was then made self-consistent at that one structure and spin, from HSE06's orbitals. To show the one k-point's error, which is probably smaller in the hybrids, PBEsol was also run on a 2×2×2 Monkhorst–Pack mesh. It leaves out the frozen core's polarisation at Se, Si and Zn. The calculation is scalar-relativistic, with no spin–orbit coupling, and so has no g shift and no orbital term. It has no vibrations either. Nuclear spins, moments and abundances are from EasySpin's table, after Stone (IAEA INDC(NDS)-0658 and 0650). For Zn the quadrupole moment is from Stone's later table (INDC(NDS)-0833).", "lab_check": "For nuclei other than transition-metal guests' own, the method passed its check against 73 measured couplings of 45 centres: HSE06's median error in a coupling's size was 7%, with 65 within 30%. DD-PBE0's was 7%, r²SCAN's 10% and PBEsol's 19%. HSE06's median error in 16 measured quadrupole couplings' sizes was 8%, and 58 of 71 centres had the point group of their source's model. Signs weren't checked, and many of the measured values were read from abstracts or from others' tables. Another 8 measured centres have no finished calculation.", "known_error": "In tests in HSE06 on a few centres, the largest coupling of the atom with the most spin changed by up to 7% in a cell twice as large (5 centres, in SiC, AlN, Si₃N₄ and HfO₂), by up to 3% with a higher cutoff and finer grids (9 centres), and by under 1% when relaxed further (10). In the first two of those tests, weaker couplings changed by up to 11% and 6%. All of those were at the Γ point. For five more centres in smaller cells of InGaZnO₄, In₂O₃ and ZnO, three of them at a mean-value point, the higher cutoff and finer grids changed none by over 4%. In narrower gaps the spin reaches further, and the errors are larger: for Se⁺ in Si, in PBEsol, 512 sites on a mesh changed the nearest Si's coupling by about 20%, and a weaker one by over a factor of two. Each PAW file was tested on a few small radicals or free ions, against all-electron X2C in PySCF in the same functional, with the coupling's operator by our own code. Each isotope below has VASP's error in a for the worst test with s-like spin, and for the worst with pure p or d spin, whose a comes from polarisation alone, where there was such a test. Those errors are percentages of the all-electron HSE06 value, and a positive one lies on the side away from zero. With p or d spin, much of r²SCAN's and PBEsol's difference from HSE06 in a is this error in the core's treatment, so b and the atoms' spins compare the functionals more fairly. The field gradients weren't tested in that way. Quadrupole couplings of B, Zn, Ga, Ge and In may be somewhat off. Searching 61 defects again, with three times the random moves, found a lower state at 7 of their 183 stable charges (4%).", "definitions": "Couplings are for H = S·A·I, with the state's whole spin S, and include the sign of the isotope's magnetic moment. The isotropic part a is the contact term. The axial part b is half of the dipolar principal value of largest size, so an axial tensor has a + 2b along its axis and a − b across it. At g = 2, 28.0 MHz splits a line by 1 mT. Vzz is the electric field gradient's principal value of largest size, and η is |Vxx − Vyy|/|Vzz|. In the methods other than HSE06, b and Vzz are from the principal values whose axes lie nearest to HSE06's. An atom's spin is the net spin, in electrons, of all the space that is nearer to it than to any other atom, so a vacancy's is shared among its neighbours. The parts by angular momentum are those within its PAW sphere, which misses much of a diffuse orbital and can take in some of a neighbour's. Places are in Å from the defect's middle. They and the axes are in the Cartesian frame of the primitive cell below. A small v is a vacancy.", "notes": ["In HSE06 16% of the net spin lies on the half of the cell's atoms that are furthest from the defect and from its main spins, so its couplings probably depend on the cell's size.", "In PBEsol on the mesh a level is partly filled, or a filled one lies above an empty one, so there the state isn't a gapped ground state at this spin.", "The energy changes little in HSE06 as the spin is shared otherwise among its atoms, so a real centre may share it otherwise, or show an average."], "structure_in_HSE06": {"in_words": "One Zn lies on a 4-fold site of Si, with 3 Si at 2.35 to 2.45 Å and 1 Se at 2.63 Å. One Se lies on a 4-fold site of Si, with 3 Si at 2.44 to 2.45 Å and 1 Zn at 2.63 Å. Those two atoms are 2.63 Å apart.", "atoms_as_element_x_y_z_spin": ["Zn 0.74 -0.74 -0.78 0.12", "Se -0.74 0.74 0.78 0.01", "Si -0.74 -2.11 -1.99 0.05", "Si 2.11 0.74 -1.99 0.05", "Si -2.14 -0.71 2.17 0.00", "Si 0.71 2.14 2.16 0.00", "Si -2.14 2.14 -0.67 0.00", "Si 2.09 -2.09 0.77 0.23"]}, "spin_on_all_atoms_by_element": {"HSE06": {"Se": 0.01, "Si": 0.88, "Zn": 0.12}, "DD-PBE0": {"Se": 0.01, "Si": 0.9, "Zn": 0.1}, "r²SCAN": {"Se": 0.01, "Si": 0.9, "Zn": 0.1}, "PBEsol": {"Se": 0.01, "Si": 0.92, "Zn": 0.08}, "PBEsol on the mesh": {"Se": 0.01, "Si": 0.91, "Zn": 0.09}}, "isotopes": {"⁶⁷Zn": {"I": "5/2", "γ/2π_MHz/T": 2.669, "Q_barn": 0.122, "natural_abundance_percent": 4.1, "tests_on_radicals": {"with s-like spin": {"all_electron_a_in_HSE06_MHz": 577, "VASP's_error_percent": {"HSE06": -2, "r²SCAN": -1, "PBEsol": 0}}, "VASP's_error_in_b_in_HSE06_percent": 3}}, "⁷⁷Se": {"I": "1/2", "γ/2π_MHz/T": 8.157, "natural_abundance_percent": 7.63, "tests_on_radicals": {"with s-like spin": {"all_electron_a_in_HSE06_MHz": 1098, "VASP's_error_percent": {"HSE06": 2, "r²SCAN": -3, "PBEsol": 5}}, "with pure p spin": {"all_electron_a_in_HSE06_MHz": -26.3, "VASP's_error_percent": {"HSE06": 36, "r²SCAN": 220, "PBEsol": -86}}, "VASP's_error_in_b_in_HSE06_percent": 2}}, "²⁹Si": {"I": "1/2", "γ/2π_MHz/T": -8.465, "natural_abundance_percent": 4.6832, "tests_on_radicals": {"with s-like spin": {"all_electron_a_in_HSE06_MHz": -416, "VASP's_error_percent": {"HSE06": 1, "r²SCAN": -5, "PBEsol": 2}}, "with pure p spin": {"all_electron_a_in_HSE06_MHz": -145, "VASP's_error_percent": {"HSE06": 3, "r²SCAN": -15, "PBEsol": 8}}, "VASP's_error_in_b_in_HSE06_percent": -1}}}, "about_the_shells": "No symmetry was imposed on the runs. The approximate point group has those of the crystal's operations that keep the nearby atoms within 0.07 Å (0.2 Å in a flexible network, if its bonds match), and the main spins and their couplings within 15%, in HSE06 or on a mesh if one was run. Spins and tensors are averaged over it, since the supercell and its k-point often have less symmetry than the defect. Where they split like nuclei by more than that, the group found is too low. A shell is the nuclei of one element that lie about as far from the defect's middle and whose principal values match within about 5% of the largest, by symmetry or by chance. Its values are their mean, and its place, neighbours and axis are those of one of them. Only the defect's own atoms, those with the most spin and the most strongly coupled are given, and none that lies nearly as close to the defect's image in the next cell. The values are for one frozen structure, whose spin can be gathered on fewer atoms than ESR finds. A real centre that hops or tunnels between like distortions shows their average, and one on another of the host's sites may differ.", "approximate_point_group": "Cs", "shells": [{"nucleus": "⁶⁷Zn", "count": 1, "role": "the defect's own", "place_Å": "0.74 -0.74 -0.78", "from_the_nearest_atom_with_the_most_spin_Å": 2.45, "neighbours": "3 Si at 2.35 to 2.45 Å and 1 Se at 2.63 Å", "spin_on_each_atom": {"HSE06": 0.12, "DD-PBE0": 0.098, "r²SCAN": 0.095, "PBEsol": 0.077, "PBEsol on the mesh": 0.087}, "spin_in_its_sphere_in_HSE06": {"s": -0.003, "p": 0.059, "d": 0.008}, "isotropic_a_MHz": {"HSE06": -23.6, "DD-PBE0": -14.6, "r²SCAN": -13.9, "PBEsol": -5.21, "PBEsol on the mesh": -6.04}, "axial_b_MHz": {"HSE06": 10.4, "DD-PBE0": 8.46, "r²SCAN": 8.31, "PBEsol": 6.54, "PBEsol on the mesh": 4.97}, "principal_values_in_HSE06_MHz": [-35.0, -33.0, -2.69], "axis_of_b_in_HSE06": "0.43 -0.43 0.79", "quadrupole_coupling_eQVzz/h_MHz": {"HSE06": -33.1, "DD-PBE0": -30.7, "r²SCAN": -30.8, "PBEsol": -28.2, "PBEsol on the mesh": -24.0}, "η_in_HSE06": 0.8}, {"nucleus": "⁷⁷Se", "count": 1, "role": "the defect's own", "place_Å": "-0.74 0.74 0.78", "from_the_nearest_atom_with_the_most_spin_Å": 4.01, "neighbours": "3 Si at 2.44 to 2.45 Å and 1 Zn at 2.63 Å", "spin_on_each_atom": {"HSE06": 0.005, "DD-PBE0": 0.005, "r²SCAN": 0.005, "PBEsol": 0.006, "PBEsol on the mesh": 0.005}, "spin_in_its_sphere_in_HSE06": {"p": 0.002, "d": 0.001}, "isotropic_a_MHz": {"HSE06": -15.2, "DD-PBE0": -10.5, "r²SCAN": -4.69, "PBEsol": -6.72, "PBEsol on the mesh": -7.72}, "axial_b_MHz": {"HSE06": 2.88, "DD-PBE0": 3.03, "r²SCAN": 3.0, "PBEsol": 3.32, "PBEsol on the mesh": 1.41}, "principal_values_in_HSE06_MHz": [-18.8, -17.4, -9.49], "axis_of_b_in_HSE06": "0.50 -0.50 0.71"}, {"nucleus": "²⁹Si", "count": 1, "role": "the one with the most spin in HSE06", "place_Å": "2.09 -2.09 0.77", "neighbours": "3 Si at 2.34 Å and 1 Zn at 2.45 Å", "spin_on_each_atom": {"HSE06": 0.229, "DD-PBE0": 0.177, "r²SCAN": 0.173, "PBEsol": 0.132, "PBEsol on the mesh": 0.118}, "spin_in_its_sphere_in_HSE06": {"s": 0.009, "p": 0.095, "d": 0.002}, "isotropic_a_MHz": {"HSE06": -68.0, "DD-PBE0": -51.1, "r²SCAN": -61.8, "PBEsol": -43.0, "PBEsol on the mesh": -35.1}, "axial_b_MHz": {"HSE06": -31.3, "DD-PBE0": -24.1, "r²SCAN": -23.5, "PBEsol": -17.7, "PBEsol on the mesh": -15.1}, "principal_values_in_HSE06_MHz": [-131, -37.1, -36.4], "axis_of_b_in_HSE06": "0.56 -0.56 0.62"}, {"nucleus": "²⁹Si", "count": 2, "place_Å": "-0.74 -2.11 -1.99", "from_the_nearest_atom_with_the_most_spin_Å": 3.95, "neighbours": "3 Si at 2.32 to 2.35 Å and 1 Zn at 2.35 Å", "spin_on_each_atom": {"HSE06": 0.049, "DD-PBE0": 0.042, "r²SCAN": 0.04, "PBEsol": 0.034, "PBEsol on the mesh": 0.048}, "spin_in_its_sphere_in_HSE06": {"s": 0.002, "p": 0.019, "d": 0.002}, "isotropic_a_MHz": {"PBEsol": -7.68, "PBEsol on the mesh": -12.1}, "axial_b_MHz": {"HSE06": -6.73, "DD-PBE0": -5.62, "r²SCAN": -5.45, "PBEsol": -4.44, "PBEsol on the mesh": -5.7}, "principal_values_in_HSE06_MHz": [-25.3, -5.61, -4.58], "axis_of_b_in_HSE06": "0.61 0.27 0.74"}, {"nucleus": "²⁹Si", "count": 2, "place_Å": "4.76 -2.03 3.45", "from_the_nearest_atom_with_the_most_spin_Å": 3.79, "neighbours": "4 Si at 2.36 to 2.37 Å", "spin_on_each_atom": {"HSE06": 0.031, "DD-PBE0": 0.027, "r²SCAN": 0.027, "PBEsol": 0.023, "PBEsol on the mesh": 0.021}, "spin_in_its_sphere_in_HSE06": {"s": 0.001, "p": 0.014, "d": 0.001}, "isotropic_a_MHz": {"HSE06": -8.76, "DD-PBE0": -6.9, "r²SCAN": -10.7, "PBEsol": -6.65, "PBEsol on the mesh": -5.86}, "axial_b_MHz": {"HSE06": -4.72, "DD-PBE0": -4.12, "r²SCAN": -4.08, "PBEsol": -3.41, "PBEsol on the mesh": -2.85}, "principal_values_in_HSE06_MHz": [-18.2, -4.26, -3.83], "axis_of_b_in_HSE06": "0.60 -0.49 0.64"}, {"nucleus": "²⁹Si", "count": 2, "place_Å": "-2.04 -0.70 -3.36", "from_the_nearest_atom_with_the_most_spin_Å": 6.0, "neighbours": "4 Si at 2.35 to 2.36 Å", "spin_on_each_atom": {"HSE06": 0.031, "DD-PBE0": 0.029, "r²SCAN": 0.029, "PBEsol": 0.026, "PBEsol on the mesh": 0.023}, "spin_in_its_sphere_in_HSE06": {"s": 0.001, "p": 0.013, "d": 0.001}, "isotropic_a_MHz": {"HSE06": -8.68, "DD-PBE0": -7.05, "r²SCAN": -10.8, "PBEsol": -7.06, "PBEsol on the mesh": -6.18}, "axial_b_MHz": {"HSE06": -4.56, "DD-PBE0": -4.2, "r²SCAN": -4.19, "PBEsol": -3.67, "PBEsol on the mesh": -2.75}, "principal_values_in_HSE06_MHz": [-17.8, -4.36, -3.88], "axis_of_b_in_HSE06": "0.57 -0.45 0.69"}, {"nucleus": "²⁹Si", "count": 1, "place_Å": "4.76 -4.76 0.72", "from_the_nearest_atom_with_the_most_spin_Å": 3.78, "neighbours": "4 Si at 2.35 to 2.36 Å", "spin_on_each_atom": {"HSE06": 0.028, "DD-PBE0": 0.026, "r²SCAN": 0.026, "PBEsol": 0.023, "PBEsol on the mesh": 0.019}, "spin_in_its_sphere_in_HSE06": {"s": 0.001, "p": 0.013, "d": 0.001}, "isotropic_a_MHz": {"HSE06": -8.89, "DD-PBE0": -7.19, "r²SCAN": -10.8, "PBEsol": -6.94, "PBEsol on the mesh": -5.75}, "axial_b_MHz": {"HSE06": -4.4, "DD-PBE0": -3.95, "r²SCAN": -3.93, "PBEsol": -3.39, "PBEsol on the mesh": -2.71}, "principal_values_in_HSE06_MHz": [-17.7, -4.6, -4.38], "axis_of_b_in_HSE06": "0.58 -0.58 0.58"}, {"nucleus": "²⁹Si", "count": 1, "place_Å": "3.40 -3.40 -0.65", "from_the_nearest_atom_with_the_most_spin_Å": 2.34, "neighbours": "4 Si at 2.34 to 2.36 Å", "spin_on_each_atom": {"HSE06": 0.014, "DD-PBE0": 0.014, "r²SCAN": 0.012, "PBEsol": 0.014, "PBEsol on the mesh": 0.013}, "spin_in_its_sphere_in_HSE06": {"p": 0.003, "d": 0.003}, "isotropic_a_MHz": {"HSE06": 5.07, "DD-PBE0": 3.33, "r²SCAN": 1.64, "PBEsol": 1.24, "PBEsol on the mesh": 0.93}, "axial_b_MHz": {"HSE06": -2.14, "DD-PBE0": -2.01, "r²SCAN": -1.9, "PBEsol": -1.82, "PBEsol on the mesh": -1.4}, "principal_values_in_HSE06_MHz": [7.82, 6.61, 0.79], "axis_of_b_in_HSE06": "0.68 -0.68 0.27"}], "agreement_between_methods": {"about": "Each is against HSE06. The overlap is 1 − Σ|s − s′|/Σ(|s| + |s′|) over all atoms, and is 1 where their spins are the same. The counts and the mean are over the shells above that have a principal value of 5 MHz or more in HSE06, and the mean is of the changes' sizes, in the principal value whose axis lies nearest to that of HSE06's largest.", "DD-PBE0": {"overlap_of_the_atoms'_spins": 0.89, "shells_with_the_same_sign_of_a": "8 of 8", "same_strongest_shell": true, "mean_change_in_the_largest_principal_value_percent": 22}, "r²SCAN": {"overlap_of_the_atoms'_spins": 0.87, "shells_with_the_same_sign_of_a": "8 of 8", "same_strongest_shell": true, "mean_change_in_the_largest_principal_value_percent": 23}, "PBEsol": {"overlap_of_the_atoms'_spins": 0.79, "shells_with_the_same_sign_of_a": "8 of 8", "same_strongest_shell": true, "mean_change_in_the_largest_principal_value_percent": 39}}, "host_crystal": {"space_group": "Fd-3m", "primitive_cell_Å": ["0.0000 2.7221 -2.7221", "-2.7221 -2.7221 0.0000", "0.0000 2.7221 2.7221"], "supercell_matrix": [[-3, -6, -3], [-3, 0, 3], [-3, 0, -3]], "nearest_image_Å": 16.3}, "run_times": ["a rough start in PBEsol or PBEsol+U, an HSE06 relaxation, and the couplings in HSE06 and then in the three other methods, and in PBEsol on a mesh, in VASP (216 atoms): 9,271 s on 32 vCPUs (AMD EPYC)."]}